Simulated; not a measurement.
{"formula": "AsTeSe2", "space_group": "P1", "property": "Raman spectrum", "method": {"name": "harmonic modes at Γ, from force constants by displacements in r²SCAN+rVV10, and Born charges and Raman tensors by perturbation theory in r²SCAN, with Placzek's formula for a powder's areas at 532 nm and 300 K, off resonance", "program": "The DFT code, with our own scripts for the modes, their symmetries and their areas", "known_error": "In our tests on 40 insulators, half of 110 measured Raman lines were met within 1.4%, and nine in ten within 7%; the line of largest area was the one that is measured strongest in 8 of 10 crystals (whose spectra we took from memory), and no efficiency was set against a measured one."}, "notes": ["Strongest means of largest area. Widths aren't calculated, and a narrow line may stand taller.", "Only a few kinds of bond are examined in naming a mode's motion, so it may also stretch others.", "Polar modes are given at their transverse frequencies, with only the Raman area that is scattered within about 15 cm⁻¹ of those. Their longitudinal and oblique waves scatter at other frequencies, and are left out of the lines, the total and the shares.", "Stability away from Γ wasn't calculated.", "The values leave out spin–orbit coupling.", "The remaining notes are on the crystal's structure and ground state.", "Without spin–orbit coupling, a narrow gap in r²SCAN+rVV10 of a compound of Sb, Te, Hg or Tl can be too wide as well as too narrow."], "caution": "Some of these results are doubtful; see the notes after them.", "values": {"lines_allowed_by_symmetry": 21, "strongest_line_cm-1": 176, "strongest_line_percent_of_area": 17, "strongest_line_efficiency_1e-9_per_cm_per_sr": 8200, "total_efficiency_1e-9_per_cm_per_sr": 48000, "lines": [{"frequency_cm-1": 32, "symmetry": "A", "area_percent_of_strongest": null, "kinetic_energy_and_motion": "Se 40%, Te 34%, As 26%"}, {"frequency_cm-1": 39, "symmetry": "A", "area_percent_of_strongest": null, "kinetic_energy_and_motion": "Se 49%, Te 42%"}, {"frequency_cm-1": 42, "symmetry": "A", "area_percent_of_strongest": null, "kinetic_energy_and_motion": "Te 54%, Se 33%"}, {"frequency_cm-1": 51, "symmetry": "A", "area_percent_of_strongest": 11, "kinetic_energy_and_motion": "Te 59%, Se 36%"}, {"frequency_cm-1": 56, "symmetry": "A", "area_percent_of_strongest": 15, "kinetic_energy_and_motion": "Se 74%, As 17%"}, {"frequency_cm-1": 70, "symmetry": "A", "area_percent_of_strongest": 18, "kinetic_energy_and_motion": "Se 42%, As 30%, Te 28%"}, {"frequency_cm-1": 83, "symmetry": "A", "area_percent_of_strongest": 12, "kinetic_energy_and_motion": "Se 61%, Te 27%"}, {"frequency_cm-1": 85, "symmetry": "A", "area_percent_of_strongest": 19, "kinetic_energy_and_motion": "Se 56%, Te 30%"}, {"frequency_cm-1": 101, "symmetry": "A", "area_percent_of_strongest": 75, "kinetic_energy_and_motion": "Se 72%, Te 18%"}, {"frequency_cm-1": 107, "symmetry": "A", "area_percent_of_strongest": 6, "kinetic_energy_and_motion": "Se 62%, As 27%"}, {"frequency_cm-1": 110, "symmetry": "A", "area_percent_of_strongest": 10, "kinetic_energy_and_motion": "Se 60%, As 31%"}, {"frequency_cm-1": 112, "symmetry": "A", "area_percent_of_strongest": 5, "kinetic_energy_and_motion": "Se 61%, As 32%"}, {"frequency_cm-1": 176, "symmetry": "A", "area_percent_of_strongest": 100, "kinetic_energy_and_motion": "Te 98%"}, {"frequency_cm-1": 204, "symmetry": "A", "area_percent_of_strongest": 86, "kinetic_energy_and_motion": "Se 59%, Te 24%, As 17%; stretches Te–Se"}, {"frequency_cm-1": 210, "symmetry": "A", "area_percent_of_strongest": 95, "kinetic_energy_and_motion": "Se 65%, Te 32%; stretches Te–Se"}, {"frequency_cm-1": 212, "symmetry": "A", "area_percent_of_strongest": 25, "kinetic_energy_and_motion": "Se 50%, As 46%; stretches As–Se"}, {"frequency_cm-1": 235, "symmetry": "A", "area_percent_of_strongest": 13, "kinetic_energy_and_motion": "Se 53%, As 40%; stretches As–Se"}, {"frequency_cm-1": 245, "symmetry": "A", "area_percent_of_strongest": 18, "kinetic_energy_and_motion": "Se 51%, As 48%; stretches As–Se"}, {"frequency_cm-1": 250, "symmetry": "A", "area_percent_of_strongest": 8, "kinetic_energy_and_motion": "As 52%, Se 47%; stretches As–Se"}, {"frequency_cm-1": 256, "symmetry": "A", "area_percent_of_strongest": 9, "kinetic_energy_and_motion": "Se 51%, As 49%; stretches As–Se"}, {"frequency_cm-1": 270, "symmetry": "A", "area_percent_of_strongest": 53, "kinetic_energy_and_motion": "As 56%, Se 44%; stretches As–Se"}], "optical_modes_by_where_symmetry_allows_them": {"Raman and infrared": "21A"}, "mean_electronic_permittivity": 8.11}, "structure": {"cell": {"a": 4.731, "b": 6.494, "c": 9.32, "alpha": 83.84, "beta": 103.87, "gamma": 113.53}, "sites": [["As", "1a", 0, 0, 0], ["As", "1a", 0.3457, 0.4919, 0.7896], ["Te", "1a", 0.1882, 0.0903, 0.4046], ["Te", "1a", 0.127, 0.4928, 0.3755], ["Se", "1a", -0.1098, 0.4771, 0.5986], ["Se", "1a", 0.0659, 0.3917, -0.0098], ["Se", "1a", 0.5315, 0.8936, 0.8015], ["Se", "1a", 0.7211, 0.8827, 0.1993]], "relaxed_in": "r²SCAN+rVV10", "starting_structure": "a calculated one from the Alexandria database"}, "ground_state": {"method": "r²SCAN+rVV10", "program": "dft", "energy_above_hull_meV_per_atom": 67, "magnetic_order": "none"}, "notes_on_the_results": {"notes": ["Its lines under 50 cm⁻¹ aren't counted among the strongest, in the shares or in the efficiencies. They lie close to the laser's own line, and their areas go nearly as the inverse square of an unsure frequency. As calculated, and in percent of the strongest line above 50 cm⁻¹, those areas are 60 at 32, 58 at 39 and 32 at 42 cm⁻¹.", "The line at 210 cm⁻¹ is 95% as strong as the strongest, so a small error could make them change places.", "In the vibration at 176 cm⁻¹, with the largest move of an atom taken as 0.1 Å, the first-order changes of length include +0.04 to +0.05 Å for Te–Se (2.55 to 2.56 Å long) and −0.20 Å for Te–Te (2.72 Å long).", "For the three strongest lines above 50 cm⁻¹, the sites with at least 15% of the kinetic energy are: Te1 (49%) and Te2 (48%) in the A line at 176 cm⁻¹; Se4 (46%), Te1 (21%) and Se1 (18%) in the A line at 210 cm⁻¹; Se1 (39%) and Te2 (19%) in the A line at 204 cm⁻¹. An element's sites are numbered in the structure's order.", "With a least direct gap of only 1.25 eV in r²SCAN+rVV10, the Raman strengths are rough, and in our test a gap of 1.2 eV gave ZnO the wrong strongest line. They grow fast as a gap narrows, so any error in the gap shows in them, and a laser of 2.33 eV that is near the real gap, or above it, gives other strengths, by resonance.", "The remaining notes are on the crystal's structure and ground state.", "The crystal's relaxation moved far from the starting structure."]}, "run_times": {"this_property": ["r²SCAN+rVV10 finite-difference Γ-point phonons with their ground state (8 atoms, 105 k-points): 5.0 min on 16 vCPUs (AMD EPYC).", "r²SCAN DFPT permittivity and Born charges with their ground state (8 atoms, 105 k-points, further k-points of its own for the field's response): 82 s on 16 vCPUs (AMD EPYC).", "r²SCAN DFPT Raman tensors and χ⁽²⁾ with their ground state (8 atoms, 60 k-points, 192-point k-mesh for the density and further k-points of its own for the field's response): 8.1 min on 16 vCPUs (AMD EPYC).", "Together these used 3.8 vCPU-hours."]}}